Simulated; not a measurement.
{"formula": "Li2ZnSnSe4", "space_group": "Pc", "property": "Seebeck coefficient against doping and temperature", "of": {"carriers": "electrons"}, "method": {"name": "Boltzmann equation at a constant relaxation time, on r²SCAN's bands with spin–orbit coupling", "program": "The DFT code and BoltzTraP2 26.3.1", "known_error": "In our only tests with gaps over 1 eV in r²SCAN, on three oxides and TiCoSb, whose gaps reach 2.2 eV, it fell short of all 14 measured coefficients, typically by a third. Our checks add no k-points between the lines that a note describes, so a value can occasionally be off by several times what they show, above all where many bands cross near an edge, as in a supercell."}, "notes": ["Each mass is that of one parabolic band with as many electrons and the same conductivity or Seebeck coefficient.", "The values without an axis are for grains of all orientations side by side. In so low a symmetry the axes are the conductivity's principal ones, which are found anew at each doping and temperature.", "While one sign of carrier conducts, the coefficient depends on how the relaxation time changes with energy, and not on its length. The second set of values has scattering in proportion to the density of states, which in doped crystals missed measurements by more, nearly always falling short, and sometimes had the wrong sign.", "Doping only moves the Fermi level in the static crystal's bands, which is crude at 10²¹ per cm³. Phonon drag and polarons are left out, and whether the crystal can be so doped or so heated isn't calculated.", "The remaining notes are on the crystal's structure and ground state.", "The gap in r²SCAN is typically 20 to 30% too narrow, by our tests."], "values": {"net_doping_per_cm3": [1e+18, 1e+19, 1e+20, 1e+21], "seebeck_coefficient_microvolt_per_K": {"300 K": [-358, -178, -108, -55], "600 K": [-536, -347, -204, -97], "900 K": [-650, -454, -274, -122]}, "seebeck_coefficient_with_scattering_by_density_of_states_microvolt_per_K": {"300 K": [-296, -115, 24, -3], "600 K": [-409, -215, -48, 19], "900 K": [-500, -304, -119, 6]}, "seebeck_coefficient_by_axis_microvolt_per_K": {"best conducting": {"300 K": [-364, -186, -126, -75], "600 K": [-568, -380, -238, -118], "900 K": [-685, -488, -305, -141]}, "second": {"300 K": [-359, -180, -110, null], "600 K": [-528, -338, -190, null], "900 K": [-628, -432, -249, -91]}, "third": {"300 K": [-347, -165, -61, -17], "600 K": [-479, -288, -134, -43], "900 K": [-578, -382, -201, -68]}}, "conductivity_over_relaxation_time_1e18_per_ohm_m_s": {"300 K": [0.078, 0.74, 5.1, 25], "600 K": [0.05, 0.48, 3.8, 22], "900 K": [0.031, 0.31, 2.8, 19]}, "conductivity_over_relaxation_time_by_axis_1e18_per_ohm_m_s": {"best conducting": {"300 K": [0.089, 0.86, 6.7, 46], "600 K": [0.065, 0.64, 5.6, 42], "900 K": [0.048, 0.48, 4.5, 37]}, "second": {"300 K": [0.085, 0.81, 5.8, null], "600 K": [0.054, 0.52, 4.1, null], "900 K": [0.031, 0.31, 2.7, 16]}, "third": {"300 K": [0.059, 0.54, 2.8, 5.5], "600 K": [0.029, 0.28, 1.8, 5.0], "900 K": [0.013, 0.13, 1.1, 4.3]}}, "undoped_seebeck_coefficient_microvolt_per_K": {"900 K": -330}, "undoped_seebeck_coefficient_with_scattering_by_density_of_states_microvolt_per_K": {"900 K": -866}, "undoped_seebeck_coefficient_by_axis_microvolt_per_K": {"best conducting": {"900 K": -715}, "second": {"900 K": -287}, "third": {"900 K": 317}}, "undoped_conductivity_over_relaxation_time_1e18_per_ohm_m_s": {"900 K": 2.3e-05}, "undoped_conductivity_over_relaxation_time_by_axis_1e18_per_ohm_m_s": {"best conducting": {"900 K": 2.9e-05}, "second": {"900 K": 2.3e-05}, "third": {"900 K": 1.6e-05}}, "undoped_carriers_of_each_sign_per_cm3": {"900 K": 460000000000000.0}, "fermi_level_above_the_conduction_band_bottom_eV": {"300 K": [-0.04, 0.03, 0.15, 0.29], "600 K": [-0.17, -0.04, 0.09, 0.27], "900 K": [-0.35, -0.17, 0.01, 0.23]}, "conductivity_mass_in_electron_masses": {"300 K": [0.36, 0.38, 0.55, 1.1], "600 K": [0.57, 0.59, 0.74, 1.3], "900 K": [0.91, 0.92, 1.0, 1.5]}, "seebeck_mass_in_electron_masses": {"300 K": [0.35, 0.37, 0.85, 1.9], "600 K": [0.7, 0.74, 1.1, 1.7], "900 K": [1.1, 1.1, 1.3, 1.5]}, "highest_power_factor_over_relaxation_time_1e10_W_per_m_K2_s": {"300 K": 11, "600 K": 24, "900 K": 31}, "doping_at_that_power_factor_per_cm3": {"300 K": 4e+20, "600 K": 5e+20, "900 K": 5e+20}, "seebeck_coefficient_at_that_power_factor_microvolt_per_K": {"300 K": -87, "600 K": -131, "900 K": -162}, "with_a_coefficient_of_at_least_100_microvolt_per_K": {"highest_power_factor_over_relaxation_time_1e10_W_per_m_K2_s": {"300 K": 9.8}, "doping_at_that_power_factor_per_cm3": {"300 K": 2e+20}, "seebeck_coefficient_at_that_power_factor_microvolt_per_K": {"300 K": -101}}, "gap_of_these_bands_eV": 1.97}, "structure": {"cell": {"a": 6.732, "b": 7.068, "c": 10.738, "beta": 128.78}, "sites": [["Li", "2a", 0, 0.1598, 0], ["Li", "2a", 0.2534, 0.335, 0.755], ["Zn", "2a", 0.7475, 0.3249, 0.2509], ["Sn", "2a", 0.4995, 0.1729, 0.5028], ["Se", "2a", 0.1166, 0.1822, 0.4982], ["Se", "2a", 0.382, 0.3277, 0.2515], ["Se", "2a", 0.6275, 0.1673, 0.0086], ["Se", "2a", 0.8689, 0.3455, 0.7507]], "relaxed_in": "r²SCAN", "starting_structure": "a measured one from the Crystallography Open Database"}, "ground_state": {"method": "r²SCAN", "program": "dft", "energy_above_hull_meV_per_atom": 0, "magnetic_order": "none"}, "notes_on_the_results": {"notes": ["The bands have a gap of 1.97 eV, against a gap of 2.07 eV without spin–orbit coupling.", "Within 0.3 eV of their bottom, the conduction bands have minima at Γ (one valley), at a point near k = (0.35, 0, −0.35) (2 valleys, in one spin–orbit branch, 0.15 eV higher), at a point near k = (0.35, 0, −0.35) (2 valleys, in one spin–orbit branch, 0.17 eV higher), at the zone-boundary point k = (0, 0.5, 0) (one valley, 0.22 eV higher) and further off at other points. Here k is in the reciprocal axes of the conventional cell. Valleys with a barrier of under 15 meV between them count as one. Where the coupling parts the spins, a valley that is named for a point may lie beside it. Where two bands cross, the interpolation can make the crossing look like a valley.", "The sums count the calculated bands' states within 1.2 eV of the band edges, with BoltzTraP2's limit on the Fermi function's argument (fd._FD_XMAX) set to 60. For the second set, our script finds the mean squared velocity at each energy in bins of 0.005 meV, on up to eight randomly shifted k-meshes.", "BoltzTraP2 interpolated the bands from 564 k-points that symmetry leaves distinct, and misses further points near the edges by about 1 meV. The crystal's lattice planes lie up to 8.4 Å apart, so each k-point near a band edge was put on a line of 12 across the zone, at right angles to those planes. As a check, the sums were repeated with lines of half as many, and with a Fourier series that is smoother from one line to the next, each time with other random shifts. That changes the given tables of Seebeck coefficients and conductivities by 5% or less, with a coefficient's size taken as at least 86 μV/K and at most 500. Any that it changes by over 5%, or doesn't give, is null, as is an axis's coefficient wherever its conductivity is. So is any mass or power factor that rests on one, or itself changes by over 10%, or whose best doping isn't settled.", "The undoped values hang on the gap, and the coefficient above all on the assumption that electrons and holes have the same relaxation time. At 900 K they hold only for a perfect crystal, since a real one's defects can outnumber so few carriers. At 300 and 600 K so few carriers cross the gap that they aren't given.", "The highest power factor is sought among the dopings of 10¹⁷ to 10²¹ per cm³ that give the coefficient the carriers' own sign, and leave the Fermi level within 0.5 eV of the gap. At 300 K its coefficient is under 100 μV/K in size, so the carriers' own conduction of heat would leave a poor thermoelectric."]}, "run_times": {"this_property": ["r²SCAN+SOC single point with band energies, 3 runs (16 atoms, 36 k-points): from 27 s (bands at 40 k-points) to 1.7 min (bands at 33 k-points) on 16 vCPUs, summing to 3.5 min.", "r²SCAN+SOC single point with band energies, 2 runs (16 atoms, 36 k-points, bands at 197 k-points): 4.8 to 5.2 min each on 16 vCPUs (Intel Xeon).", "BoltzTraP2, band interpolation and Boltzmann transport, 3 runs (16 atoms, 22 bands): from 15 s to 18 s (both of those: 564 irreducible k-points) on 4 vCPUs (Intel Xeon), summing to 48 s.", "BoltzTraP2, band interpolation and search for valleys (16 atoms, 22 bands, 176 irreducible k-points): 3 s on 4 vCPUs (AMD EPYC).", "Together these used 3.7 vCPU-hours."]}}